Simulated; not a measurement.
{"formula": "Ni5Ge", "space_group": "Cmme", "property": "electric field gradients and quadrupole couplings", "method": {"name": "r²SCAN", "program": "our DFT code", "known_error": "In our tests on 74 crystals, none a known magnet or with a U, 83 quadrupole couplings lay typically 10% from the measured ones, but small ones can be far off, and in four salts with nearly degenerate d orbitals Fe's Mössbauer splittings were mostly 1.6 to 3 times too large."}, "notes": ["The gradients are for atoms at rest. Vzz is the tensor's principal value of largest size. A coupling is the size of eQVzz/h, for the isotope's tabulated quadrupole moment Q (Stone, IAEA, INDC(NDS)-0833, 2021). A site's number counts its element's sites in the structure's order.", "The gradient at Ni1, Ni2, Ni3 and Ni4 is less sure than the known error says. In our repeats of gradients over 0.3 × 10²¹ V/m² that passed our other checks, our DFT code's and VASP's sizes differed by over a quarter at 17 of 48 sites of Ni and 12 of 44 of Ir, against 4% of all others.", "The gradients are those of the magnetic state, whose order, uneven filling of the orbitals or slight distortion can give a site a gradient or an asymmetry that the structure's symmetry forbids. Where it makes a site's atoms differ, the largest is given. An NQR line leaves out the hyperfine field of that order, which would split it.", "The remaining notes are on the crystal's structure and ground state.", "r²SCAN can give a metal moments that are too large, or that the real one lacks, and can choose the wrong order."], "caution": "Some of these results are doubtful; see the notes after them.", "structure": {"cell": {"a": 5, "b": 6.884, "c": 7.583}, "sites": [["Ni", "4a", 0.25, 0, 0], ["Ni", "4g", 0, 0.25, 0.1728], ["Ni", "4g", 0, 0.25, 0.4992], ["Ni", "8l", 0.25, 0, 0.3366], ["Ge", "4g", 0, 0.25, 0.8337]], "relaxed_in": "r²SCAN", "starting_structure": "a calculated one, made by putting other elements into a structure from the Materials Project or the Crystallography Open Database and relaxing it with the learned potential PET-OMat"}, "values": {"sites": {"Ni1": {"Vzz_1e21_V_per_m2": 2.71, "asymmetry": 0.11, "isotope": "61Ni", "quadrupole_coupling_size_MHz": 10.6, "highest_NQR_line_MHz": 5.31}, "Ni2": {"Vzz_1e21_V_per_m2": 2.36, "asymmetry": 0.46, "isotope": "61Ni", "quadrupole_coupling_size_MHz": 9.23, "highest_NQR_line_MHz": 4.77}, "Ni3": {"Vzz_1e21_V_per_m2": -0.73, "asymmetry": 0.96, "isotope": "61Ni", "quadrupole_coupling_size_MHz": 2.87, "highest_NQR_line_MHz": 1.64}, "Ni4": {"Vzz_1e21_V_per_m2": -0.88, "asymmetry": 0.96, "isotope": "61Ni", "quadrupole_coupling_size_MHz": 3.43, "highest_NQR_line_MHz": 1.96}, "Ge": {"Vzz_1e21_V_per_m2": 1.13, "asymmetry": 0.44, "Vzz_axis": "along c (towards a neighbouring Ni)", "isotope": "73Ge", "quadrupole_coupling_size_MHz": 5.38, "highest_NQR_line_MHz": 0.882}}}, "ground_state": {"method": "r²SCAN", "program": "our DFT code", "energy_above_hull_meV_per_atom": 41, "magnetic_order": "antiferromagnetic"}, "notes_on_the_results": {"notes": ["By Löwdin's projections, Ge's p orbital along the axis of Vzz holds 1.08 electrons, and the two across it 1.10 each on average. These counts move charge from anions to cations, so they compare only between sites with like neighbours, and to about 0.03 electron. In our tests an imbalance of under 0.2 electron followed the gradient poorly.", "At Ni1, Ni2, Ni3 and Ni4, a coarser mesh of k-points may change the gradient by up to a quarter, or by 0.04 × 10²¹ V/m² where it is small.", "Where the asymmetry is near 1, Vzz's sign and axis say little."]}, "run_times": {"this_property": ["Our DFT code, r²SCAN single point with electric field gradients, 2 runs (24 atoms, spin-polarised): 91 s (384 k-points) and 3.4 min (1,024 k-points) on 16 vCPUs (AMD EPYC).", "Our DFT code, r²SCAN single point (24 atoms, 384 k-points, spin-polarised): 1.7 min on 16 vCPUs (AMD EPYC).", "Together these used 1.8 vCPU-hours."]}}